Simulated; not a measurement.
{"formula": "AgNiF4", "space_group": "P2_1/c", "property": "refractive index and optical absorption", "method": {"name": "r²SCAN+U by independent particles, moved to HSE06's gap, without excitons, local fields, phonons or spin–orbit coupling", "program": "dft", "known_error": "We have no test on magnets, and in our tests on 54 other crystals with direct gaps over 1.2 eV, it missed the refractive index measured below the gap by 3% on average."}, "notes": ["The onsets share the error of HSE06's gap. In our tests on 44 magnetic insulators of 3d metals, HSE06 missed the measured gap, mostly an edge of absorption, by 0.7 eV on average, and was usually too wide.", "Coordinates of k are in the reciprocal axes of the conventional cell.", "The remaining notes are on the crystal's structure and ground state.", "r²SCAN+U can choose the wrong magnetic order, or give one to a crystal that really has none."], "caution": "Some of these results are doubtful; see the notes after them.", "structure": {"cell": {"a": 5.663, "b": 4.879, "c": 5.674, "beta": 106.18}, "sites": [["Ag", "2a", 0, 0, 0], ["Ni", "2d", 0.5, 0, 0.5], ["F", "4e", 0.1726, 0.1676, 0.4042], ["F", "4e", 0.3687, 0.7093, 0.6847]], "relaxed_in": "r²SCAN+U (U = 2.4 eV on Ni)", "starting_structure": "a calculated one, made by putting other elements into a structure from the Materials Project or the Crystallography Open Database and relaxing it with the learned potential PET-OMat"}, "values": {"refractive_index_at_long_wavelengths": 1.87, "electronic_permittivity": 3.5, "refractive_index_at_589_nm": 2.11, "refractive_index_at_589_nm_by_polarisation": {"at 5° from c": 1.93, "along b": 2.18, "nearly perpendicular to the bc plane": 2.21}, "birefringence_at_long_wavelengths": 0.193, "birefringence_at_589_nm": 0.282, "abbe_number": null, "onset_of_direct_absorption_at_1_per_μm_eV": 2.37, "onset_above_band_gap_eV": 0.22, "onset_of_direct_absorption_at_10_per_μm_eV": 2.58, "direct_absorption_at_589_nm_per_μm": 0, "efficiency_of_an_ideal_solar_cell_0.5_μm_thick_by_direct_absorption_percent": 14.5}, "ground_state": {"method": "r²SCAN+U", "program": "dft", "energy_above_hull_meV_per_atom": 23, "magnetic_order": "antiferromagnetic"}, "notes_on_the_results": {"notes": ["Every transition is moved up by 1.40 eV, which makes the least direct gap 2.23 eV, as in HSE06. The band gap in HSE06 is 2.15 eV, and without phonons nothing is absorbed between the two.", "The transition across r²SCAN+U's least direct gap, at a point near k = (0.39, 0.39, −0.39), is forbidden or nearly so: its Kane energy 2|p|²/m is under 0.01 eV. No transition at that point up to 3.0 eV higher has a mean Kane energy of 1 eV.", "Some polarisation reaches 1 per μm at 2.26 eV, and at 2.45 eV all of them do, a spread of 0.19 eV. The first polarisation lies at 49° from a and the last at 13° from a, 62° apart.", "Up to 9 eV, the mean ε₂, smoothed by 0.1 eV, has peaks of 3.8 at 3.4 eV, 1.3 at 5.4 eV and 1.0 at 7.4 eV.", "The mean index rises by 0.5838 from 656 to 486 nm, for an Abbe number of 1.9, which doesn't count, since the crystal absorbs at or near those wavelengths.", "Sunlight (AM1.5G) offers 11.5 mA/cm² above the band gap of 2.15 eV, of which a film 500 nm thick on a mirror, with no reflection at its front, absorbs 8.5 by direct transitions. With only the radiative loss of a perfect absorber with that gap, a film's efficiency would be 14.5%. That is as uncertain as the absorption near the edge.", "The shift exceeds the gap that it corrects, so the strength of the absorption near the edge is uncertain. Where that absorption is strong, the index is uncertain too, even at long wavelengths. In a magnet one shift for all transitions is crude, and those within an ion's own shell, which colour many such crystals, are missing.", "The remaining notes are on the crystal's structure and ground state.", "The crystal has moments on Ag, which has no U, and in our tests on such compounds the gap in r²SCAN+U was typically a third of HSE06's."]}, "run_times": {"this_property": ["HSE06 single point with band energies (12 atoms, 54 k-points, bands at 8 k-points, spin-polarised): 43 s on 16 vCPUs (AMD EPYC).", "r²SCAN+U single point with independent-particle optics (12 atoms, 240 k-points, 120-point k-mesh for the optics, 110 bands, k·p interpolation between the k-points, spin-polarised): 69 s on 16 vCPUs (Intel Xeon).", "r²SCAN+U single point with independent-particle optics (12 atoms, 240 k-points, 1 k-point for the optics, 26 empty bands, spin-polarised): 27 s on 16 vCPUs (AMD EPYC).", "Together these used 37 vCPU-minutes."]}}